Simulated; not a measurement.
{"formula": "KP2TeO8", "space_group": "P-3", "property": "effective masses", "method": {"name": "r²SCAN without spin–orbit coupling or phonons, as the bare bands' conductivity masses, averaged over each edge's carriers at 300 K", "program": "Our DFT code and BoltzTraP2 26.3.1", "known_error": "We have no test on magnets or on bands as narrow as its holes', whose masses depend strongly on the functional, and whose real carriers often hop as small polarons."}, "notes": ["A carrier's mass is the harmonic mean over directions.", "The distance to the next band is the least at one k-point, among the states within 0.1 eV of the edge.", "A density-of-states mass is that of one band with both spins which would hold as many carriers.", "The moments are held in their order, which a real crystal may have lost at 300 K. Another order, even of nearly the same energy, can halve or double a heavy mass.", "Coordinates of k are in the reciprocal axes of the conventional cell.", "The remaining notes are on the crystal's structure and ground state.", "r²SCAN can choose the wrong magnetic order, or give one to a crystal that really has none."], "caution": "Some of these results are doubtful; see the notes after them.", "values": {"electron_mass_mₑ": 2.5, "electron_masses_by_direction_mₑ": {"in the ab plane": 2.1, "along c": 3.6}, "electron_density_of_states_mass_mₑ": 1.3, "effective_density_of_conduction_states_at_300_K_per_cm3": 3.7e+19, "conduction_bottom_at": "Γ", "distance_to_the_next_conduction_band_of_its_spin_eV": 4.46, "distance_to_the_conduction_bottom_of_the_other_spin_eV": 4.08, "hole_mass_mₑ": 11, "hole_masses_by_direction_mₑ": {"in the ab plane": 10, "along c": 15}, "hole_density_of_states_mass_mₑ": 13, "effective_density_of_valence_states_at_300_K_per_cm3": 1.2e+21, "valence_top_at": "near k = (0.36, −0.3, 0.14)", "distance_to_the_next_valence_band_of_its_spin_eV": 1.51, "distance_to_the_valence_top_of_the_other_spin_eV": 1.43}, "structure": {"cell": {"a": 4.841, "c": 8.593}, "sites": [["K", "1a", 0, 0, 0], ["P", "2d", "1/3", "2/3", 0.2871], ["Te", "1b", 0, 0, 0.5], ["O", "2d", "1/3", "2/3", 0.1148], ["O", "6g", 0.0442, 0.3552, 0.3545]], "relaxed_in": "r²SCAN", "starting_structure": "a calculated one from the Alexandria database"}, "ground_state": {"method": "r²SCAN", "program": "our DFT code", "energy_above_hull_meV_per_atom": 59, "magnetic_order": "ferromagnetic", "kind_of_order_is_decided_in_this_method": false}, "repeats": [{"of": "a calculation of effective masses", "report": ["Carrier masses, on the structure that our DFT code relaxed, by BoltzTraP2 on VASP's bands in r²SCAN without spin–orbit coupling, whose gap is 0.39 eV. They are averaged over the carriers in all of a band edge's valleys at 300 K, with one relaxation time. Below, k is in the reciprocal axes of the conventional cell.", "Electrons, whose edge lies at Γ: 2.20 mₑ in the ab plane and 3.78 along c, with a harmonic mean of 2.56. Their density-of-states mass, that of one band with both spins which would hold as many carriers as all their valleys do, is 1.34 mₑ. At the edge's own wavevector, the next band of its spin lies 4.68 eV higher. Among the states within 0.1 eV of the edge, that vertical distance falls to about 4.47 eV. The other spin's edge lies about 4.08 eV higher.", "Holes, whose edge lies at a point near k = (0.36, −0.3, 0.14): 9.77 mₑ in the ab plane and 14.7 along c, with a harmonic mean of 11.0. Their density-of-states mass, that of one band with both spins which would hold as many carriers as all their valleys do, is 12.9 mₑ. At the edge's own wavevector, the next band of its spin lies 1.70 eV lower. Among the states within 0.1 eV of the edge, that vertical distance falls to about 1.47 eV. The other spin's edge lies about 1.39 eV lower.", "Each run chooses its own uniform k-mesh, which here has 375 points, so part of any difference from another run may be the mesh's."], "run_times": {"this_calculation": ["BoltzTraP2, band interpolation and Boltzmann transport (12 atoms, 2 bands, 315 irreducible k-points): 3 s on 4 vCPUs (Intel Xeon)."]}}], "notes_on_the_results": {"notes": ["The gap of these bands, 0.38 eV, is well under HSE06's, 1.14, so their edges may be other states than the real ones, or have other shapes.", "The remaining notes are on the crystal's structure and ground state.", "The magnetic order is undecided, since a rougher run with opposed spins, which are slight within the atomic spheres, ended near or below parallel spins and wasn't followed up.", "In r²SCAN, a gap as narrow as this crystal's is often half the real one, or less.", "By the formula's charges, its Te has a partly filled s shell, so in the real crystal those ions may split into two valences, and have no moments. In our tests the lowest forms of BaBiO₃, SrBiO₃ and BiO₂ had two Bi sites and no moments."]}, "run_times": {"this_property": ["Our DFT code, r²SCAN single point with band energies, 5 runs (12 atoms, 243 k-points, spin-polarised): from 5 s (bands at 1 k-point) to 36 s (bands at 320 k-points) on 16 vCPUs, summing to 95 s.", "BoltzTraP2, band interpolation and Boltzmann transport (12 atoms, 2 bands, 308 irreducible k-points): 2 s on 4 vCPUs (AMD EPYC).", "Together these used 25 vCPU-minutes."]}}